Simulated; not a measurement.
{"formula": "Y7CoSe5", "space_group": "Cmc2_1", "property": "band gap", "method": {"name": "HSE06, without phonons or spin–orbit coupling", "program": "dft", "known_error": "In our tests HSE06 left no gap in two magnets that are measured to have one of about 1 eV or more."}, "notes": ["The calculation keeps the crystal's symmetry, so it could miss a gap that needs orbitals or charges to order, or atoms to pair.", "The remaining notes are on the crystal's structure and ground state.", "r²SCAN can give a metal moments that are too large, or that the real one lacks, and can choose the wrong order."], "caution": "The crystal's structure or ground state is in some doubt; see the notes after the results.", "values": {"band_gap_eV": 0.0}, "structure": {"cell": {"a": 3.943, "b": 13.415, "c": 24.387}, "sites": [["Y", "4a", 0, 0.0398, 0], ["Y", "4a", 0, 0.1299, 0.2826], ["Y", "4a", 0, 0.1468, 0.7096], ["Y", "4a", 0, 0.2907, 0.0653], ["Y", "4a", 0, 0.3116, 0.9294], ["Y", "4a", 0, 0.3942, 0.3743], ["Y", "4a", 0, 0.4219, 0.6369], ["Co", "4a", 0, 0.3055, 0.487], ["Se", "4a", 0, 0.0454, 0.3891], ["Se", "4a", 0, 0.0635, 0.6042], ["Se", "4a", 0, 0.2141, 0.1755], ["Se", "4a", 0, 0.2302, 0.8194], ["Se", "4a", 0, 0.4887, 0.2501]], "relaxed_in": "r²SCAN", "starting_structure": "a calculated one from the Alexandria database"}, "ground_state": {"method": "r²SCAN", "program": "dft", "energy_above_hull_meV_per_atom": 49, "band_gap_eV": 0.0, "magnetic_order": "antiferromagnetic", "kind_of_order_is_decided_in_this_method": false}, "notes_on_the_results": {"notes": ["The remaining notes are on the crystal's structure and ground state.", "The magnetic order is undecided, since the lowest states are too close to rank with confidence."]}, "run_times": {"this_property": ["HSE06 single point with band energies, 2 runs (26 atoms, 27 k-points, spin-polarised): 5.9 min (bands at 12 k-points) and 7.4 min (bands at 11 k-points) on 32 vCPUs (Intel Xeon).", "PBEsol+U single point, 2 runs (26 atoms, 12 k-points, spin-polarised): 57 to 86 s each on 4 vCPUs (Intel Xeon).", "PBEsol+U search for the lowest filling of the orbitals (26 atoms, 12 k-points, spin-polarised, light settings): 4.2 min on 4 vCPUs (Intel Xeon).", "Together these used 7.5 vCPU-hours."]}}